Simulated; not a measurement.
{"formula": "K5AuP2", "space_group": "P6_3/mmc", "property": "effective masses", "method": {"name": "r²SCAN+rVV10 without spin–orbit coupling or phonons, as the bare bands' conductivity masses, averaged over each edge's carriers at 300 K", "program": "The DFT code and BoltzTraP2 26.3.1", "known_error": "We have no test on bands as narrow as its holes', whose masses depend strongly on the functional, and whose real carriers often hop as small polarons, while in our tests the electrons' masses of 12 semiconductors were 8% off HSE06's."}, "notes": ["A carrier's mass is the harmonic mean over directions.", "The distance to the next band is the least at one k-point, among the states within 0.1 eV of the edge."], "caution": "The crystal's structure or ground state is in some doubt; see the notes after the results.", "values": {"electron_mass_mₑ": 0.33, "electron_masses_by_direction_mₑ": {"in the ab plane": 0.41, "along c": 0.23}, "electron_density_of_states_mass_mₑ": 0.34, "effective_density_of_conduction_states_at_300_K_per_cm3": 4.9e+18, "conduction_bottom_at": "Γ", "distance_to_the_next_conduction_band_eV": 0.65, "hole_mass_mₑ": 3.5, "hole_masses_by_direction_mₑ": {"in the ab plane": 2.6, "along c": 9.3}, "hole_density_of_states_mass_mₑ": 10, "effective_density_of_valence_states_at_300_K_per_cm3": 8.3e+20, "valence_top_at": "M", "distance_to_the_next_valence_band_eV": 0.0}, "structure": {"cell": {"a": 5.597, "c": 18.645}, "sites": [["K", "2c", "1/3", "2/3", 0.25], ["K", "4e", 0, 0, 0.1466], ["K", "4f", "1/3", "2/3", 0.049], ["Au", "2d", "1/3", "2/3", 0.75], ["P", "4f", "1/3", "2/3", 0.6221]], "relaxed_in": "r²SCAN+rVV10", "starting_structure": "a measured one from the Crystallography Open Database"}, "ground_state": {"method": "r²SCAN+rVV10", "program": "dft", "energy_above_hull_meV_per_atom": 0, "magnetic_order": "none"}, "notes_on_the_results": {"notes": ["The remaining notes are on the crystal's structure and ground state.", "At its size, the gap in r²SCAN+rVV10 is typically 20 to 40% too narrow, by our tests, and can be under half the real one."]}, "run_times": {"this_property": ["r²SCAN+rVV10 single point with band energies, 6 runs (16 atoms, 72 k-points): from 9 s (bands at 10 k-points) to 32 s (bands at 320 k-points) on 16 vCPUs (AMD EPYC), summing to 1.7 min.", "r²SCAN+rVV10 single point with band energies (16 atoms, 72 k-points, bands at 1 k-point): 20 s on 4 vCPUs (AMD EPYC).", "BoltzTraP2, band interpolation and Boltzmann transport (16 atoms, 6 bands, 137 irreducible k-points): 15 s on 4 vCPUs (AMD EPYC).", "Together these used 30 vCPU-minutes."]}}